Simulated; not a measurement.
{"material": "an amorphous solid of 4.7% H, 51.9% N, 43.4% Si by atoms, at 2.8 g/cm³", "nominal_atomic_percent": {"H": 4.7, "N": 51.9, "Si": 43.4}, "how_its_cells_were_made": "Learned potentials (NEPs) cooled 6 melts of about 102 atoms (starting temperature 4000 K) at 8.8 to 35 K/ps, at the stated density. Of several coolings of each, the amorphous one of lowest energy was annealed by the learned potential PET-MAD. The amorphous ones were 4 from NEP89 and 2 from the NEP fitted to PBEsol. VASP, in r²SCAN+rVV10 without spin, then relaxed each glass's atoms at 0 K. Springs hindered gas molecules from forming while it was hot. The density is an input. So fast a quench leaves far more dangling bonds than a real film has, and the composition may really crystallise or unmix.", "cell": "Number 4 of 6. One cell's values scatter about the glass's.", "atoms_in_the_cell": {"H": 4, "N": 54, "Si": 45}, "structure": {"method": "A learned potential's quench, last relaxed in r²SCAN+rVV10 by our DFT code.", "cubic_cell_side_angstrom": 10.628, "positions_angstrom": {"H": [[0.02, 6.6, 8.06], [6.29, 4.03, 8.22], [6.3, 0.19, 7.94], [0.88, 2.23, 5.5]], "N": [[2.59, 5.65, 10.53], [0.16, 6.85, 9.04], [7.1, 4.22, 5.01], [7.13, 9.6, 5.92], [8.81, 8.71, 10.44], [3.74, 0.3, 4.29], [9.7, 0.09, 1.54], [1.24, 3.94, 7.65], [3.35, 3.11, 4.13], [7.1, 3.63, 7.74], [5.46, 1.89, 5.8], [6.22, 8.4, 8.64], [3.68, 4.64, 6.66], [5.02, 4.51, 0.87], [1.36, 6.65, 2.66], [3.74, 3.45, 9.1], [1.56, 5.02, 4.91], [9.38, 3.51, 8.62], [5.35, 8.42, 4.31], [1.94, 7.98, 0.25], [7.61, 6.95, 4.91], [0.9, 2.79, 10.38], [6.58, 9.94, 0.57], [5.76, 6.48, 6.81], [4.33, 9.76, 6.82], [5.49, 1.91, 10.62], [8.17, 1.08, 9.72], [1.41, 10.37, 5.67], [2.96, 1.86, 6.96], [1.76, 9.62, 8.66], [1.29, 9.51, 3.08], [9.37, 10.54, 4.66], [3.21, 2.46, 1.43], [9.63, 5.55, 6.55], [6.21, 7.44, 0.61], [9.57, 5.35, 3.79], [4.03, 9.38, 9.73], [9.5, 4.69, 1.02], [1.33, 1.33, 3.09], [8.04, 6.24, 8.68], [7.16, 5.46, 2.27], [2.96, 7.23, 8.02], [2.93, 8.09, 4.54], [9.76, 9.8, 7.08], [1.13, 3.95, 2.36], [1.75, 0.19, 0.59], [5.05, 5.78, 9.03], [8.06, 1.62, 6.75], [7.73, 9.17, 2.99], [0.45, 1.34, 7.98], [10.56, 7.85, 4.9], [4.1, 6.79, 2.11], [5.64, 2.22, 2.87], [4.69, 5.7, 4.49]], "Si": [[4.27, 1.79, 9.4], [3.28, 8.95, 8.14], [2.25, 2.75, 2.82], [1.39, 1.3, 6.51], [4.21, 6.05, 7.51], [7.42, 2.02, 2.55], [0.36, 2.92, 8.71], [8.0, 4.37, 3.38], [8.61, 6.15, 1.29], [3.29, 4.66, 4.97], [2.01, 0.12, 4.07], [4.08, 4.83, 10.09], [4.61, 1.88, 4.24], [4.23, 7.19, 3.78], [0.14, 10.33, 8.45], [2.54, 6.74, 1.33], [6.29, 5.81, 5.31], [1.83, 6.89, 9.48], [5.67, 6.01, 1.51], [8.67, 4.89, 7.83], [6.13, 9.47, 7.32], [1.33, 7.95, 3.79], [6.42, 6.7, 8.43], [2.87, 3.5, 7.61], [9.33, 10.34, 10.35], [0.67, 5.21, 3.42], [0.25, 3.89, 0.91], [0.74, 0.09, 1.98], [5.64, 8.84, 10.27], [8.5, 0.05, 6.16], [9.2, 7.09, 9.85], [10.51, 9.5, 5.53], [2.37, 9.52, 10.33], [2.34, 1.74, 0.1], [4.89, 2.83, 1.38], [7.05, 8.55, 4.46], [6.91, 1.0, 0.36], [9.31, 6.5, 5.1], [4.49, 1.1, 7.11], [7.66, 8.42, 1.28], [8.22, 2.24, 8.4], [8.63, 0.01, 3.06], [0.24, 4.19, 6.03], [4.08, 9.36, 4.99], [6.92, 2.84, 6.12]]}}, "density": {"method": "It's an input.", "g_per_cm3": 2.8}, "pressure": {"method": "The static pressure at that density, in r²SCAN+rVV10 by our DFT code.", "known_error": "It was within 1.5 GPa of VASP's in 19 films. It depends on the quench, and isn't a prediction of a deposited film's stress.", "gpa": -7.1}, "thermal_conductivity": {"method": "Calculated by the harmonic theory of Allen and Feldman, in r²SCAN+rVV10 without spin, by our plane-wave PAW DFT code. That relaxed the cell's atoms again at its volume, to 0.003 eV/Å, and found its force constants by perturbation theory, at 500 eV and the k-point (¼, ¼, ¼). They were interpolated to 4×4×4 wavevectors, with the long-ranged forces of the Born charges. A mode's diffusivity sums its couplings to the others by the heat flux, and we gave that sum's delta function a Gaussian's standard deviation of 1.7 meV, which is four spacings of the lower half of the modes. The modes have Bose–Einstein statistics, and the structure is frozen at every temperature. Anharmonicity, the long free paths of sound waves, any electrons' heat and a film's interfaces are left out.", "known_error": "It failed its check, and can read far too low. For 17 films of silicon nitride, silicon and carbon at room temperature, it gave a median 0.7 of the measured value, and 0.4 to 1.0 for eight in ten. It told them apart no better than one constant does. Hydrogenated silicon came out at a third of the measured value, and a bulk diamond-like carbon at under a tenth. Three carbon films read 0.8 to 1.5 at room temperature, and 0.4 to 0.9 at 100 K.", "cautions": ["Some of these results are doubtful; see the notes after them."], "at_300_k_w_per_m_k": 1.38, "along_x_y_and_z_at_300_k_w_per_m_k": [1.37, 1.34, 1.43], "by_temperature_w_per_m_k": {"100 K": 0.519, "150 K": 0.835, "200 K": 1.07, "250 K": 1.25, "300 K": 1.38, "400 K": 1.55, "500 K": 1.65, "600 K": 1.71}, "notes_on_the_results": {"cautions": ["In this cell, halving or doubling the Gaussian changes the value at 100 K by 23%."]}}, "dielectric_response": {"method": "Perturbation theory in r²SCAN+rVV10 by our DFT code, on a shifted 2×2×2 mesh, with the ions' part from the harmonic modes at Γ. One soft mode can dominate that part in a cell.", "known_error": "These weren't checked against measurements, and defect levels in a quenched cell's gap can inflate them. In 16 cells the electronic constant was a median 7% above that of a method in VASP, and the static one 11%.", "electronic_dielectric_constant": 4.89, "static_dielectric_constant": 9.2, "mean_born_charges_e": {"H": -0.01, "N": -2.58, "Si": 3.1}}, "run_times": ["r²SCAN+rVV10 relaxation, perturbation theory with a field and Allen–Feldman sums in our DFT code (103 atoms): 652 s on 16 vCPUs (AMD EPYC)."]}